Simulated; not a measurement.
{"formula": "La2ScTaO7", "space_group": "Imma", "property": "Seebeck coefficient against doping and temperature", "of": {"carriers": "holes"}, "method": {"name": "Boltzmann equation at a constant relaxation time, on HSE06's bands with spin–orbit coupling, as our own script fitted them to its levels and r²SCAN's", "program": "The DFT code and BoltzTraP2 26.3.1", "known_error": "In our only tests with gaps over 1 eV in r²SCAN, on three oxides and TiCoSb, whose gaps reach 2.2 eV, it fell short of all 14 measured coefficients, typically by a third."}, "notes": ["BoltzTraP2 interpolated the bands from 109 k-points that symmetry leaves distinct, and misses further points near the edges by about 1 meV.", "Each mass is that of one parabolic band with as many holes and the same conductivity or Seebeck coefficient.", "The values without an axis are for grains of all orientations side by side.", "While one sign of carrier conducts, the coefficient depends on how the relaxation time changes with energy, and not on its length. The second set of values has scattering in proportion to the density of states, which in doped crystals missed measurements by more, nearly always falling short, and sometimes had the wrong sign.", "Doping only moves the Fermi level in the static crystal's bands, which is crude at 10²¹ per cm³. Phonon drag and polarons are left out, and whether the crystal can be so doped or so heated isn't calculated.", "The remaining notes are on the crystal's structure and ground state.", "In a wide-gap oxide of Ti, V, Nb, Ta, Mo or W, the gap in r²SCAN is typically 0 to 15% below the measured edge of absorption, by our tests."], "caution": "Some of these results are doubtful; see the notes after them.", "values": {"net_doping_per_cm3": [1e+18, 1e+19, 1e+20, 1e+21], "seebeck_coefficient_microvolt_per_K": {"300 K": [626, 429, 240, 90], "600 K": [726, 528, 332, 149], "900 K": [774, 576, 378, 186]}, "seebeck_coefficient_with_scattering_by_density_of_states_microvolt_per_K": {"300 K": [543, 346, 161, 33], "600 K": [650, 452, 257, 85], "900 K": [712, 514, 317, 132]}, "seebeck_coefficient_by_axis_microvolt_per_K": {"a": {"300 K": [634, 436, 247, 96], "600 K": [727, 529, 332, 144], "900 K": [766, 568, 370, 174]}, "b": {"300 K": [622, 424, 234, 72], "600 K": [717, 519, 323, 142], "900 K": [773, 575, 378, 189]}, "c": {"300 K": [606, 408, 219, 83], "600 K": [731, 533, 339, 175], "900 K": [802, 604, 408, 223]}}, "conductivity_over_relaxation_time_1e18_per_ohm_m_s": {"300 K": [0.017, 0.17, 1.6, 12], "600 K": [0.012, 0.12, 1.1, 9.5], "900 K": [0.0084, 0.084, 0.83, 7.3]}, "conductivity_over_relaxation_time_by_axis_1e18_per_ohm_m_s": {"a": {"300 K": [0.032, 0.32, 3.1, 26], "600 K": [0.023, 0.23, 2.3, 19], "900 K": [0.017, 0.16, 1.6, 14]}, "b": {"300 K": [0.0096, 0.096, 0.92, 6.5], "600 K": [0.0063, 0.062, 0.61, 4.8], "900 K": [0.0044, 0.044, 0.43, 3.7]}, "c": {"300 K": [0.0089, 0.088, 0.82, 5.0], "600 K": [0.0056, 0.056, 0.54, 4.5], "900 K": [0.0044, 0.044, 0.44, 4.0]}}, "fermi_level_below_the_valence_band_top_eV": {"300 K": [-0.12, -0.06, 0.01, 0.1], "600 K": [-0.31, -0.19, -0.07, 0.07], "900 K": [-0.53, -0.35, -0.17, 0.02]}, "conductivity_mass_in_electron_masses": {"300 K": [1.7, 1.7, 1.8, 2.3], "600 K": [2.4, 2.4, 2.5, 3.0], "900 K": [3.3, 3.3, 3.4, 3.9]}, "seebeck_mass_in_electron_masses": {"300 K": [2.8, 2.8, 2.9, 3.2], "600 K": [3.0, 3.0, 3.0, 3.0], "900 K": [2.9, 2.9, 2.9, 2.8]}, "highest_power_factor_over_relaxation_time_1e10_W_per_m_K2_s": {"300 K": 12, "600 K": 22, "900 K": 25}, "doping_at_that_power_factor_per_cm3": {"300 K": 4e+20, "600 K": 7e+20, "900 K": 1e+21}, "seebeck_coefficient_at_that_power_factor_microvolt_per_K": {"300 K": 141, "600 K": 174, "900 K": 186}, "gap_of_these_bands_eV": 4.99}, "structure": {"cell": {"a": 7.511, "b": 7.59, "c": 10.667}, "sites": [["La", "4a", 0, 0, 0], ["La", "4c", 0.25, 0.25, 0.25], ["Sc", "4d", 0.25, 0.25, 0.75], ["Ta", "4b", 0, 0, 0.5], ["O", "4e", 0, 0.25, 0.1281], ["O", "4e", 0, 0.25, 0.4371], ["O", "4e", 0, 0.25, 0.8415], ["O", "16j", 0.1931, 0.0375, 0.624]], "relaxed_in": "r²SCAN", "starting_structure": "a guess, made by putting other elements into another crystal's structure, and relaxing or resizing it with learned potentials"}, "ground_state": {"method": "r²SCAN", "program": "dft", "energy_above_hull_meV_per_atom": 0, "magnetic_order": "none"}, "notes_on_the_results": {"notes": ["The bands are r²SCAN's, corrected by a fit to HSE06's own levels at 36 k-points. Near the edges the fit misses a point that is left out of it by about 4 meV, on average.", "The bands have a gap of 4.99 eV, against a gap of 3.89 eV in r²SCAN with spin–orbit coupling. HSE06 places f bands only roughly, so these results would be unreliable if the narrow f bands of La lay near a band edge, which this calculation doesn't tell.", "Within 0.3 eV of their top, the valence bands have maxima at the zone-boundary point k = (0, 0, 1) (one valley), at Γ (one valley, 0.01 eV lower), at Γ (one valley, 0.06 eV lower), at Γ (one valley, 0.20 eV lower) and further off at other points. Here k is in the reciprocal axes of the conventional cell. Valleys with a barrier of under 15 meV between them count as one.", "The highest power factor is sought among the dopings of 10¹⁷ to 10²¹ per cm³ that give the coefficient the carriers' own sign, and leave the Fermi level within 0.5 eV of the gap. At 900 K it is still rising at one of those limits."]}, "run_times": {"this_property": ["r²SCAN+SOC single point with band energies, 7 runs (22 atoms, 3×3×3 k-mesh): from 12 s (bands at 4 k-points) to 37 s (bands at 49 k-points) on 16 vCPUs (AMD EPYC), summing to 2.5 min.", "Gaussian-process model of a hybrid's correction to the bands, 3 runs: 1 to 2 s each on 4 vCPUs (Intel Xeon), summing to 5 s.", "HSE06+SOC single point with band energies, 3 runs (22 atoms, 16 k-points, light settings): from 71 s (bands at 9 k-points) to 80 s (bands at 12 k-points) on 32 vCPUs (AMD EPYC), summing to 3.8 min.", "BoltzTraP2, band interpolation and Boltzmann transport (22 atoms, 18 bands, 109 irreducible k-points): 5 s on 4 vCPUs (Intel Xeon).", "BoltzTraP2, band interpolation and search for valleys (22 atoms, 18 bands, 109 irreducible k-points): 2 s on 4 vCPUs (Intel Xeon).", "Together these used 2.7 vCPU-hours."]}}